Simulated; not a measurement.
{"film": "amorphous InGaZnO₄ of low density (5.53 g/cm³)", "defect": "one H in an oxygen vacancy", "method": "Plane-wave PAW DFT in VASP 6.6.1, with the potentials In_d, Ga_d_GW, Zn, O and H, at 450 eV, in a periodic amorphous cell of about 72 metal atoms, made self-consistent at the one k-point (¼, ¼, ¼). Each run begins with a rough one in PBEsol, which in a charged cell gives a BRMIX warning, as it starts from neutral atoms. Every run is a single point at a structure that r²SCAN relaxed in our DFT code, in a cell that a learned potential had quenched. A defect's structure is a minimum from a search about one site. It needn't be the lowest there, nor its charge the stable one. The cell has one defect for about 100 O, and a uniform background cancels any charge. Its O are matched to the perfect film's by the least movement, which also names any vacant site, and a distance from the defect is from the nearest of that site and its H. r²SCAN and LAK are meta-GGAs, and HSE06 is a screened hybrid. A hyperfine coupling, as ESR or ENDOR sees it, is between the cell's one unpaired electron and a nucleus, with the atoms at rest, scalar relativity and no spin–orbit coupling. It has an isotropic (Fermi contact) part and a dipolar one, and its principal values include both. The core's polarisation is included for O, and left out for the metals. The nuclear g-factors are 5.586 for ¹H, −0.758 for ¹⁷O, 1.231 for ¹¹⁵In, 1.344 for ⁶⁹Ga and 0.350 for ⁶⁷Zn, from PySCF's table. An atom's spin is that within its own sphere, so the atoms' spins add up to less than one, and H's small sphere holds only about 37% of a neutral H atom's. The spread is the share of the atoms over which the spin lies, by the participation ratio of their spins' sizes. The pattern's standard deviation is that in field of all the ESR lines together, resolved splittings included, from the couplings of all the cell's In, Ga and H, taken as those isotopes, over all directions, at a g of 2 and in a much greater field. It isn't one line's width, and where one nucleus gives most of it, ESR may see separate lines. In, Ga and Zn count as bonded to O within 2.65, 2.35 and 2.5 Å, and to H within 2.45, 2.2 and 2.25, and H to O within 1.3.", "film's_making": "The film is modelled by 8 cubic, periodic and stoichiometric cells of 168 atoms, with no surface and no hydrogen of their own. A learned potential cooled each from a melt, at 10 K/ps from 1,900 to 700 K, in a swollen box that it then released, which left it less dense, with wider voids. r²SCAN relaxed the cells to zero pressure, though a cube keeps a shear stress of about 1 GPa, and aged them: it put a vacancy (neutral, and +2) or a proton at each O, or a hydride beside each metal atom, relaxed, undid that and relaxed again, and kept any form that was over 0.04 eV lower with no O–O or metal–metal bond. A wider search can still find lower ones. A sputtered or ALD film isn't made so, and its structure may differ.", "known_errors": "Such a form is almost never the stable one, and many sites have none. Of about 2,100, 99% lay over the mean of the two neighbouring charges in HSE06, and a neutral H atom by 1.7 to 3.2 eV. In eight small radicals in r²SCAN, each element's largest principal values were on average within 3% of those of PySCF with all electrons. In another, whose spin lies in a p orbital of O, r²SCAN's isotropic part there was 50% too large, and HSE06's 4%. At a Zn with spin in its d shell, the core's term that is left out can exceed the isotropic coupling. In six defects' cells in r²SCAN, four k-points moved the largest isotropic coupling by at most 3%, though in three the gap closed, so a larger cell, which wasn't tried, might not hold the electron so. LAK's and HSE06's values are at r²SCAN's structure, and would differ at their own. No second code has repeated a film.", "lab_check": "Against the largest principal values at ten nuclei, of interstitial Zn in ZnSe, H in CaF₂, muonium in MgO and the radicals ZnH, GaO and InO, HSE06's median miss was 5%, with eight within 30%, which passes our bars of 15% and three quarters. r²SCAN's was 5%, and LAK's 6%. But the only Ga and In among them, in GaO and InO, were 46 and 68% too small in HSE06, 30 and 44% in r²SCAN, and 10 and 12% in LAK. We found no measured coupling of a vacancy, or in a film.", "series": "Hyperfine couplings: single H atoms in oxygen vacancies in amorphous InGaZnO₄ of low density (5.53 g/cm³)", "cell": {"name": "cell 3, site 84", "atoms_with_no_defect": "In24 Ga24 Zn24 O96", "side_Å": 13.13, "film's_density_g/cm³": 5.53}, "charge": "0", "hydrogen_is": "H on metal", "metals_about_the_vacant_site_in_the_perfect_film": "In3Ga", "electrons": "one more than O²⁻, OH⁻, H⁻ and H₂ need", "spin's_spread": {"r²SCAN": 0.041, "LAK": 0.038, "HSE06": 0.034}, "atom_with_the_most_spin_in_its_sphere": {"r²SCAN": "In 13", "LAK": "In 13", "HSE06": "In 13"}, "nuclei,_which_are_any_H_and_the_atoms_with_the_most_spin_or_contact_density": [{"nucleus": "¹H of atom 167", "neighbours_(and_how_many_O_each_metal_has)": "Ga at 1.54 Å (3 O); nearest O at 2.76 and 2.80 Å", "spin_in_s,_p_and_d": {"r²SCAN": "0.006 0.000 0.000", "LAK": "0.006 0.000 0.000", "HSE06": "0.005 0.000 0.000"}, "isotropic_coupling_MHz": {"r²SCAN": 22.6, "LAK": 24.1, "HSE06": 20.8}, "principal_values_MHz": {"r²SCAN": [20.8, 21.1, 25.8], "LAK": [22.3, 22.7, 27.3], "HSE06": [18.8, 19.2, 24.4]}}, {"nucleus": "¹¹⁵In of atom 13", "neighbours": "O at 2.01, 2.14 and 2.23 Å; nearest metal Zn at 2.61 Å", "from_the_defect_Å": 2.96, "in_the_perfect_film": "O at 2.05, 2.09, 2.19, 2.21, 2.26 and 2.32 Å; nearest metal Ga at 2.90 Å", "moved_from_there_Å": 2.98, "spin_in_s,_p_and_d": {"r²SCAN": "0.143 0.095 0.001", "LAK": "0.154 0.107 -0.002", "HSE06": "0.172 0.099 0.003"}, "isotropic_coupling_MHz": {"r²SCAN": 4494, "LAK": 4634, "HSE06": 4843}, "principal_values_MHz": {"r²SCAN": [4396, 4401, 4684], "LAK": [4526, 4533, 4843], "HSE06": [4736, 4741, 5052]}}, {"nucleus": "⁶⁷Zn of atom 58", "neighbours": "O at 1.82, 1.93 and 2.02 Å; nearest metal Zn at 2.54 Å", "from_the_defect_Å": 3.91, "in_the_perfect_film": "O at 1.97, 1.99, 2.02 and 2.05 Å; nearest metal Ga at 2.76 Å", "moved_from_there_Å": 2.2, "spin_in_s,_p_and_d": {"r²SCAN": "0.026 0.051 0.026", "LAK": "0.028 0.055 0.023", "HSE06": "0.028 0.053 0.022"}, "isotropic_coupling_MHz": {"LAK": 116, "HSE06": 118}, "principal_values_MHz": {"r²SCAN": [100, 104, 138], "LAK": [102, 105, 142], "HSE06": [105, 107, 142]}}, {"nucleus": "¹⁷O of atom 114", "neighbours_(and_how_many_O_each_metal_has)": "Zn at 1.93 Å (3 O), Zn at 1.98 Å (4 O), Zn at 2.07 Å (5 O), In at 2.41 Å (6 O)", "from_the_defect_Å": 4.96, "in_the_perfect_film": "Zn at 1.92 Å (4 O), Zn at 1.99 Å (4 O), Zn at 2.03 Å (5 O), In at 2.29 Å (6 O)", "moved_from_there_Å": 0.53, "spin_in_s,_p_and_d": {"r²SCAN": "0.003 0.075 0.000", "LAK": "0.003 0.071 0.000", "HSE06": "0.003 0.071 0.000"}, "isotropic_coupling_MHz": {"r²SCAN": -24.6, "HSE06": -22.4}, "principal_values_MHz": {"r²SCAN": [-10.0, -10.2, -53.5], "LAK": [-14.8, -15.1, -53.7], "HSE06": [-8.4, -8.7, -50.1]}}, {"nucleus": "¹⁷O of atom 159", "neighbours_(and_how_many_O_each_metal_has)": "Ga at 1.88 Å (4 O), Zn at 2.02 Å (4 O), Zn at 2.04 Å (4 O), In at 2.23 Å (3 O)", "from_the_defect_Å": 4.66, "in_the_perfect_film": "Ga at 1.90 Å (4 O), Zn at 2.03 Å (4 O), Zn at 2.05 Å (4 O), Zn at 2.08 Å (4 O)", "moved_from_there_Å": 0.19, "spin_in_s,_p_and_d": {"r²SCAN": "0.006 0.069 0.000", "LAK": "0.006 0.070 0.000", "HSE06": "0.006 0.068 0.000"}, "isotropic_coupling_MHz": {"r²SCAN": -49.9, "LAK": -52.4, "HSE06": -52.4}, "principal_values_MHz": {"r²SCAN": [-36.2, -36.4, -77.0], "LAK": [-39.3, -39.7, -78.0], "HSE06": [-38.7, -38.8, -79.6]}}, {"nucleus": "¹¹⁵In of atom 22", "neighbours": "O at 2.08, 2.09, 2.10, 2.11 and 2.23 Å; nearest metal Zn at 3.12 Å", "from_the_defect_Å": 4.37, "in_the_perfect_film": "O at 2.09, 2.11, 2.12, 2.13 and 2.15 Å; nearest metal In at 3.13 Å", "moved_from_there_Å": 0.31, "spin_in_s,_p_and_d": {"r²SCAN": "0.001 0.001 0.001", "LAK": "0.001 0.001 0.001", "HSE06": "0.001 0.001 0.001"}, "isotropic_coupling_MHz": {"r²SCAN": 26.6, "LAK": 21.9, "HSE06": 25.4}, "principal_values_MHz": {"r²SCAN": [24.9, 25.1, 29.7], "LAK": [20.2, 20.4, 25.1], "HSE06": [23.7, 23.8, 28.8]}}, {"nucleus": "¹¹⁵In of atom 5", "neighbours": "O at 2.06, 2.13, 2.18, 2.21, 2.22 and 2.33 Å; nearest metal Ga at 3.02 Å", "from_the_defect_Å": 3.66, "in_the_perfect_film": "O at 2.11, 2.14, 2.16, 2.22, 2.23 and 2.23 Å; nearest metal Zn at 3.07 Å", "moved_from_there_Å": 0.16, "spin_in_s,_p_and_d": {"r²SCAN": "0.001 0.001 0.001", "LAK": "0.001 0.001 0.001", "HSE06": "0.001 0.001 0.001"}, "isotropic_coupling_MHz": {"r²SCAN": 26.0, "LAK": 25.2, "HSE06": 19.4}, "principal_values_MHz": {"r²SCAN": [23.5, 24.1, 30.4], "LAK": [22.6, 23.1, 29.9], "HSE06": [17.1, 17.5, 23.6]}}], "ESR_pattern's_standard_deviation_mT": {"whole": {"r²SCAN": 461.3, "LAK": 475.7, "HSE06": 497.2}, "without_the_nucleus_that_adds_most": {"r²SCAN": 5.1, "LAK": 4.8, "HSE06": 4.4}}, "run_times": ["r²SCAN single point with spin, and hyperfine couplings, in VASP (168 atoms): 1,601 s on 16 vCPUs (Intel Xeon).", "LAK single point with spin, and hyperfine couplings, in VASP (168 atoms): 3,058 s on 16 vCPUs (AMD EPYC).", "HSE06 single point with spin, and hyperfine couplings, in VASP (168 atoms): 3,643 s on 32 vCPUs (Intel Xeon)."]}